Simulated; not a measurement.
{"formula": "LiCoGeO4", "space_group": "Imma", "property": "orbital make-up of the electronic states", "method": {"name": "r²SCAN+U (U = 2.3 eV on Co), with Löwdin's projections of the states", "program": "our DFT code", "known_error": "In our tests on eleven compounds of Cr to Ni, VASP's U, which acts on other orbitals than our DFT code's, gave the d states 1 to 9 points more of the valence edge, in one made the lowest empty state another band's, and moved the d states' centre up by up to 0.4 eV and the anion's p down by up to 0.6 in the five where those were compared, while another choice of orbitals often changes a share by 10 to 60% of itself."}, "notes": ["Our DFT code projects the states on free atoms' orbitals, made orthogonal by Löwdin's method, and our own script averages over energy, so counts and shares are approximate.", "A shell's centre is the mean energy of the middle 80% of its filled states, over all its element's atoms, and its marks are the means around their 10% and 90% points. Its count includes its share of the bonds, so a formally empty shell has one too.", "What a shell has below the lowest energy that is counted, as in the 2s bands of N, O and F, is left out, so its count can be short.", "Energies are from the valence-band top, and states are counted down to −12 eV, or −17 for Ge 4s. A shell may have gaps between its marks, so its centre is a mean and needn't be a level. Weight in a distant band can pull a mark far out, and the centre too.", "The U lowers the filled states of the shell that it acts on and raises the empty ones, so these figures depend on its size.", "The shares of the highest filled and the lowest empty state are means over any states that are degenerate with them. Those within 0.3 eV can differ, since a flatter band nearby can outweigh that state.", "The rest of the states lies in shells that aren't named, such as most elements' outer s, or in no orbital, as between the atoms. Most metals' empty p shells aren't projected on, so their neighbours' counts and shares take in part of that weight.", "The remaining notes are on the crystal's structure and ground state.", "In a compound of low-spin Fe, Co or Ni without moments, the gap in r²SCAN+U can be too wide as well as too narrow."], "values": {"filled_shells": {"Co 3d": {"electrons_per_atom": 7.2, "centre_eV": -1.53, "lower_mark_eV": -4.5, "upper_mark_eV": -0.3}, "Ge 4s": {"electrons_per_atom": 0.6, "centre_eV": -7.33, "lower_mark_eV": -8.3, "upper_mark_eV": -3.7}, "Ge 4p": {"electrons_per_atom": 0.9, "centre_eV": -4.7, "lower_mark_eV": -5.8, "upper_mark_eV": -2.1}, "O 2p": {"electrons_per_atom": 5.0, "centre_eV": -2.88, "lower_mark_eV": -5.8, "upper_mark_eV": -0.7}}, "shares_within_0.3_eV_of_the_valence_band_top_percent": {"Co 3d": 55, "O 2p": 43, "the rest": 1}, "shares_within_0.3_eV_of_the_conduction_band_bottom_percent": {"Co 3d": 70, "O 2p": 19, "Ge 4p": 3, "the rest": 8}, "shares_of_the_highest_filled_state_percent": {"Co 3d": 52, "O 2p": 47, "the rest": 1}, "shares_of_the_lowest_empty_state_percent": {"Co 3d": 73, "O 2p": 13, "Ge 4p": 4, "the rest": 11}}, "structure": {"cell": {"a": 5.694, "b": 5.714, "c": 8.015}, "sites": [["Li", "4e", 0, 0.25, 0.6271], ["Co", "4c", 0.25, 0.25, 0.25], ["Ge", "4a", 0, 0, 0], ["O", "8h", 0, 0.0259, 0.2332], ["O", "8i", 0.2246, 0.25, 0.0104]], "relaxed_in": "r²SCAN+U (U = 2.3 eV on Co)", "starting_structure": "a guess, made by putting other elements into another crystal's structure, and relaxing or resizing it with learned potentials"}, "ground_state": {"method": "r²SCAN+U", "program": "our DFT code", "energy_above_hull_meV_per_atom": 0, "magnetic_order": "none"}, "run_times": {"this_property": ["Our DFT code, r²SCAN+U single point with density of states (14 atoms, 6×6×6 k-mesh, 14×14×14 k-mesh for the density of states): 31 s on 16 vCPUs (Intel Xeon)."]}}